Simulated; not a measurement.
{"formula": "ScSiSe3", "space_group": "R-3", "property": "spin–orbit splittings at the band edges", "method": {"name": "r²SCAN with spin–orbit coupling", "program": "dft", "known_error": "In our tests on 11 semiconductors with no atom heavier than tellurium, r²SCAN's split-off energies were typically 5% under the measured ones (in Carrier and Wei, arXiv:cond-mat/0403409), while its gaps are usually too narrow, and its spin splittings have had only one test against measurement (Sakano et al., arXiv:1205.3005)."}, "notes": ["The bands, and so the gap, were made self-consistent with spin–orbit coupling, with no atom moved.", "The crystal has an inversion, which with time reversal keeps every level twofold, so no band's spins are split.", "Coordinates of k are in the reciprocal axes of the conventional cell.", "The remaining notes are on the crystal's structure and ground state.", "The gap in r²SCAN+rVV10 is typically 20 to 30% too narrow, by our tests."], "structure": {"cell": {"a": 6.492, "c": 19.975}, "sites": [["Sc", "6c", 0, 0, 0.1664], ["Si", "6c", 0, 0, 0.4437], ["Se", "18f", -0.0004, 0.34, 0.5857]], "relaxed_in": "r²SCAN+rVV10", "starting_structure": "a guess, made by putting other elements into another crystal's structure, and relaxing or resizing it with learned potentials"}, "values": {"r²SCAN_gap_without_the_coupling_eV": 1.48, "r²SCAN_gap_with_the_coupling_eV": 1.47, "valence_top_at": "zone-boundary point k = (0, 0.5, 1)", "conduction_bottom_at": "near k = (0.34, 0.32, 0.33)", "valence_spin_splitting_meV": 0, "valence_spin_splitting_coefficient_α_eV_Å": 0, "conduction_spin_splitting_meV": 0, "conduction_spin_splitting_coefficient_α_eV_Å": 0}, "ground_state": {"method": "r²SCAN+rVV10", "program": "dft", "energy_above_hull_meV_per_atom": 0, "magnetic_order": "none"}, "notes_on_the_results": {"notes": ["Without the coupling, neither edge is a threefold level that lies clear of the other bands, so no split-off energy is given."]}, "run_times": {"this_property": ["r²SCAN single point, 2 runs (10 atoms): 4 s (50 k-points) and 11 s (196 k-points) on 4 vCPUs (AMD EPYC).", "r²SCAN single point with band energies, 3 runs (10 atoms, 50 k-points): from 5 s (bands at 15 k-points) to 10 s (bands at 65 k-points) on 4 vCPUs (AMD EPYC), summing to 23 s.", "r²SCAN+SOC single point with band energies (10 atoms, 50 k-points, with a search for the band edges): 2.7 min on 16 vCPUs (AMD EPYC).", "Together these used 45 vCPU-minutes."]}}